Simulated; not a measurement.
{"formula": "BaPd(SO4)2", "space_group": "C2/m", "property": "point defect", "of": {"defect": "O vacancy", "site": ["O", "8j", 0.0027, 0.2606, 0.314]}, "method": {"name": "HSE06 supercell at one k-point, with the atoms held where r²SCAN left them after a search in PBEsol, and corrected for its size", "program": "VASP 6.6.1, with our DFT code for the band gap and the permittivities, and pydefect 0.10.1 for the correction", "known_error": "Seven anion vacancies' levels were 0.5 eV from measured ones on average."}, "notes": ["The remaining notes are on the crystal's structure and ground state.", "In our tests on compounds of Rh, Ir, Pd, Pt or Au with oxygen or a halogen, the gap in r²SCAN was typically 30 to 50% narrower than HSE06's, which may itself be too wide."], "caution": "Some of these results are doubtful; see the notes after them.", "values": {"host_band_gap_eV": 3.33, "stable_charges": [0, -1], "further_charges_may_be_stable": true, "transition_levels": [{"charges": "0/-1", "above_valence_band_eV": 2.83, "below_conduction_band_eV": 0.5}]}, "structure": {"cell": {"a": 10.408, "b": 5.069, "c": 8.14, "beta": 118.7}, "sites": [["Ba", "2a", 0, 0, 0], ["Pd", "2c", 0, 0, 0.5], ["S", "4i", 0.406, 0, 0.232], ["O", "4i", 0.285, 0, 0.2724], ["O", "4i", 0.3637, 0, 0.0317], ["O", "8j", 0.0027, 0.2606, 0.314]], "relaxed_in": "r²SCAN", "starting_structure": "a calculated one from the Alexandria database"}, "ground_state": {"method": "r²SCAN", "program": "our DFT code", "energy_above_hull_meV_per_atom": 25, "magnetic_order": "none"}, "notes_on_the_results": {"notes": ["Charges from +2 to −2 were calculated, in a supercell of 48 atoms whose images lie 9.6 Å apart. There, at one mean-value k-point, away from Γ, VASP relaxed ten defect structures with PBEsol, and then, with r²SCAN, the best at each charge that the defect held. A relaxation stops, often at its first step in the second functional, once it is predicted to gain under 4 meV more in the first or 8 meV in the second, and that gain is counted. One that runs out of steps may have up to 50 meV left. The size correction (after Kumagai and Oba) uses a static permittivity of 4.9 to 8.3 by axis. Of three sites it is on the one that is lowest at a charge of +2, by 0.03 and 0.07 eV in PBEsol. Its other charges were started only there, and on another site its levels may differ.", "VASP then ran HSE06 on two of the defect's structures and on the perfect cell, with the atoms held. Those are the states that were stable in r²SCAN or might become so, and the hybrid hasn't tested any other charge. The valence-band top is the perfect cell's highest level, moved by r²SCAN's step from its k-point to the true top, and the gap of 3.3 eV is HSE06's by our DFT code.", "As the Fermi level rises through the gap, the defect's charge goes from 0 to −1. (0/−1) lies 2.83 eV above the valence-band top and 0.50 eV below the conduction-band bottom. No positive state was found to be stable in the gap.", "Counting from the valence-band top, the study from r²SCAN's energies, in the same gap, has (0/−1) at 2.89 eV.", "At a charge of 0, its nearest S (at first 1.51 Å away) moves about 0.25 Å inwards. At a charge of −1, with one unpaired electron and 79% of the atoms' spin on one Pd, its nearest S (at first 1.51 Å away) moves about 0.2 Å inwards.", "The study in r²SCAN has these doubts, which the hybrid hasn't tested. At a charge of +2, the S that has lost its O may regain a fourth bond by sharing an anion from nearby. Two thirds of such vacancies relaxed to that form in our runs, but no starting structure had it, and this one may have missed it. Of eight that missed it and were repeated in a larger supercell, two reached it there, in zircon-type YVO₄ and ScVO₄, and their energies fell by 1.7 and 1.0 eV. So here the energy at +2 may be too high, and a level too low or missing.", "In the study in r²SCAN, the last electron at a charge of −1 is bound hardly more deeply, if at all, than one that traps itself in the perfect crystal, which gains 0.86 eV with its self-interaction avoided. So it may belong or pass to the host, and that charge may not be stable. In such a compound of Pd, HSE06's gap may be too wide as well as too narrow, and the levels' depths err with it."]}, "run_times": {"this_property": ["Our DFT code, r²SCAN single point (12 atoms, 60 k-points): 12 s on 4 vCPUs (Intel Xeon).", "Our DFT code, HSE06 single point with band energies (12 atoms, 60 k-points, bands at 2 k-points): 52 s on 16 vCPUs (Intel Xeon).", "Our DFT code, r²SCAN single point with band energies (12 atoms, 100 k-points, bands at 4 k-points): 12 s on 4 vCPUs (Intel Xeon).", "Our DFT code, r²SCAN DFPT Γ-point phonons, permittivity and Born charges with their ground state (12 atoms, 100 k-points, further k-points of its own for the field's response): 56 s on 16 vCPUs (Intel Xeon).", "pydefect, finite-size charge corrections, 12 runs: 2 to 3 s each on 4 vCPUs, summing to 27 s.", "Its runs, timed or not, include those on the perfect crystal, and the semilocal search for the defect's structures."]}}